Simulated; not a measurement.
{"formula": "U2Co3Ge", "space_group": "P6_3/mmc", "property": "optical response and colour of a metal", "method": {"name": "r²SCAN", "program": "dft", "known_error": "In our tests on 21 metals, its reflectance near 633 nm missed the measured one by 4 percentage points in the median, but by 19 to 28 in copper, TiN and AuAl₂, and in an earlier test by 38 in VN."}, "notes": ["The spectrum is that of independent particles, without local fields or spin–orbit coupling. The free electrons' damping isn't calculated, but taken as 0.1 eV. The transitions between bands are smeared by 0.1 eV, and their lifetimes, which would smooth peaks and dips, are left out.", "A reflectance is a flat surface's at normal incidence, and the colour is that of its mirror reflection in daylight. They and ε are means over polarisations. The film is free-standing and has that mean ε, and the sunlight is AM1.5G. The sphere is far smaller than the wavelength, and a value for a range is a mean over photon energy.", "These are the figures of the magnetic order that is given, and can change much with that order. The plasma energy and colour can be far off if the moments are false. Correlation, which makes the electrons of a narrow f band heavier, is left out, so the real plasma energies are probably lower. r²SCAN misplaces the f levels of uranium, so the transitions from or to them are unreliable.", "The lowest plasmon is taken as the first energy at which ε₁ rises through zero with an ε₂ under 2, or under 5 if that zero is sharp. The strongest peak of energy loss can lie far higher. Over 8 eV ε₁ often grazes zero, so the plasmon can be many eV wide, and another zero could have counted. Its energy hasn't been tested against measurement.", "The remaining notes are on the crystal's structure and ground state.", "A partly filled 5f shell has several states in r²SCAN, and a calculation can end in one that is up to 0.1 eV per atom above the lowest, with another gap and another ranking of the magnetic orders. In our tests, r²SCAN's volumes for metals with moments on uranium ran from 4% too small to 7% too large.", "DFT can miss strong correlation in the 5f bands of uranium, so the real states at the Fermi level may be quite different.", "r²SCAN can give a metal moments that are too large, or that the real one lacks, and can choose the wrong order."], "caution": "The crystal's structure or ground state is in some doubt; see the notes after the results.", "structure": {"cell": {"a": 5.196, "c": 7.469}, "sites": [["U", "4f", "1/3", "2/3", 0.0751], ["Co", "6h", 0.8289, 0.6578, 0.25], ["Ge", "2a", 0, 0, 0]], "relaxed_in": "r²SCAN", "starting_structure": "a calculated one from the Materials Project"}, "values": {"unscreened_plasma_energy_of_free_electrons_eV": 2.8, "least_unscreened_plasma_energy_over_polarisations_eV": 2.09, "polarisation_of_plasmon_and_onset": "along c", "lowest_plasmon_eV": 17.31, "interband_onset_eV": null, "reflectance_percent": {"450 nm": 57, "550 nm": 60, "633 nm": 63, "650 nm": 63}, "permittivity_at_633_nm": {"ε1": 1.2, "ε2": 38}, "interband_ε2": {"0.5 eV": 56, "0.75 eV": 45, "1 eV": 47, "1.25 eV": 46, "1.5 eV": 42, "2 eV": 36, "3 eV": 22, "5 eV": 11}, "colour_CIELAB": {"L*": 82, "a*": 1, "b*": 3, "C*": 3}, "sunlight_absorbed_by_an_opaque_piece_percent": 38, "daylight_through_a_10_nm_film_percent": 13, "width_of_hyperbolic_range_eV": 0.0, "absorption_of_a_small_sphere_in_water_um2_per_um3": {"400 to 700 nm": 9.6, "700 to 1350 nm": 2.8}, "mean_interband_ε2_from_800_to_2500_nm": 46}, "ground_state": {"method": "r²SCAN", "program": "dft", "energy_above_hull_meV_per_atom": 0, "magnetic_order": "antiferromagnetic", "kind_of_order_is_decided_in_this_method": false}, "notes_on_the_results": {"notes": ["The free electrons' plasma energy is 2.80 eV (2.1 across c and 3.8 along c). The plasmon is given for light polarised along c, where the crystal conducts best. That polarisation's ε₁ first rises through zero at 0.70 eV, but with an ε₂ of 60 that is too damped to count as a plasmon. The lowest zero that is sharp, or has little loss, is the plasmon at 17.31 eV.", "For light polarised along c, the ε₂ of the transitions between bands is already over 1 at 0.3 eV, the lowest energy that is looked at, so no onset is given. A clear window, in which it stays under 1 just above the plasmon, is looked for only where the plasmon lies under 5 eV.", "At 633 nm, by axis, ε is 3.5 + 39i across c and −3.5 + 36i along c.", "The absorption of a small sphere of it in water has no strong, clear peak between 0.5 and 5 eV, but rises to 49 μm² per μm³ by 5 eV. The sphere's plasmon needs ε₁ near −3.5 and a small ε₂.", "From 1.80 eV to 2.45 eV, ε₁ is negative for one polarisation and positive for another, and that is the widest of several such stretches. But to count as hyperbolic it has to be larger in size than ε₂ in both, and no such range is 0.05 eV wide. Within that stretch it comes nearest at 1.95 eV, where ε is 3.9 + 40i across c and −3.3 + 36i along c.", "The remaining notes are on the crystal's structure and ground state.", "The ground state's moments on uranium are the spins alone, without the orbital moments that spin–orbit coupling brings. The real moments on uranium, and their order, may be quite different, and in many such metals they vanish.", "The magnetic order is undecided, since the lowest states are too close to rank with confidence.", "Against the structure on which the magnetic orders were first compared, the lowest one's relaxation strains the crystal by up to 1.1% and shifts atoms by up to 0.08 Å."]}, "run_times": {"this_property": ["r²SCAN single point with independent-particle optics (12 atoms, 700 k-points, 132 empty bands, spin-polarised): 35 min on 32 vCPUs (AMD EPYC)."]}}